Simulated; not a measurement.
{"formula": "Sr2AgCuO4", "space_group": "P4/mmm", "property": "phonon spectrum", "method": {"name": "harmonic phonons by finite displacements in r²SCAN", "program": "The DFT code for the forces and phonopy 4.13 for the interpolation, with our own scripts for the force constants and sums", "known_error": "In our tests on crystals that r²SCAN makes metals without moments, the entropy at 298 K was typically 2% from the measured one and at worst 13% too low (13 crystals), the highest optical frequency at Γ, without any longitudinal shift, typically 4% and at worst 14% (14), and the zone's boundary wasn't tested."}, "notes": ["The force constants are from frozen waves at 6 distinct wavevectors, on a superlattice that is at least 6 Å across.", "The electrons are smeared by 0.15 eV, which weakens any anomaly that comes from the Fermi surface.", "On a superlattice under 10 Å across the displacements may be off by 5% or more, since it has few of the long waves on which they rest.", "The sums over the modes are given whether or not the crystal survives to each temperature, and leave out anharmonicity, thermal expansion and the electrons' part.", "The k-points can move a metal's low modes far: in our tests a denser mesh raised one by half in one metal, and made a large imaginary one real in another.", "An instability that the Fermi surface causes between the calculated wavevectors could be missed, as could a weak one to a uniform strain.", "The Debye temperature is that of a Debye spectrum with the same mean frequency, and can lie far from the usual one, which rests on the sound waves.", "The dispersion's lines are in the reciprocal axes of the conventional cell, and run from Γ up to the wave that doubles the primitive cell. A point with * is interpolated, which is least sure for the lowest branches, and can make a real mode imaginary. On a superlattice under 10 Å across, a low mode with * can be off by half or more, as one was in our test of HfVGe.", "The remaining notes are on the crystal's structure and ground state.", "r²SCAN binds monovalent Cu in oxides too weakly against divalent Cu and the metal, by about 0.1 eV for each Cu atom in our test against measurement. So it makes Cu₂O unstable against CuO and Cu, though the real one is stable."], "caution": "Some of these results are doubtful; see the notes after them.", "values": {"has_imaginary_modes": false, "highest_frequency_cm-1": 552, "optical_frequencies_at_gamma_cm-1": [97, 103, 130, 130, 149, 149, 161, 161, 184, 184, 202, 242, 249, 249, 330, 330, 420, 427, 455, 552, 552], "frequencies_at_zone_boundary_cm-1": {"A": [47, 100, 102, 115, 131, 131, 149, 158, 175, 175, 243, 243, 252, 261, 289, 306, 306, 326, 326, 359, 391, 463, 536, 536], "R": [59, 103, 118, 130, 135, 150, 152, 156, 158, 170, 206, 222, 225, 259, 262, 301, 317, 326, 341, 362, 413, 454, 507, 512], "X": [66, 71, 86, 97, 102, 137, 139, 146, 171, 171, 174, 190, 191, 198, 209, 223, 244, 315, 394, 409, 426, 460, 511, 518], "Z": [68, 105, 105, 110, 110, 137, 137, 151, 165, 183, 199, 240, 240, 249, 249, 269, 341, 341, 347, 359, 412, 436, 548, 548], "M": [80, 80, 82, 111, 113, 126, 142, 142, 167, 167, 169, 171, 197, 237, 242, 242, 248, 338, 388, 388, 395, 472, 544, 544]}, "dispersion_cm-1": {"(ζ, 0, 0)": {"ζ = 0": [0, 0, 0, 97, 103, 130, 130, 149, 149, 161, 161, 184, 184, 202, 242, 249, 249, 330, 330, 420, 427, 455, 552, 552], "ζ = 1/8*": [18, 20, 51, 96, 102, 128, 131, 147, 151, 162, 162, 183, 185, 205, 242, 245, 248, 329, 335, 416, 427, 461, 542, 550], "ζ = 1/4*": [36, 42, 92, 97, 101, 122, 135, 142, 157, 163, 167, 181, 188, 212, 234, 239, 243, 324, 352, 412, 425, 477, 515, 542], "ζ = 3/8*": [53, 67, 83, 101, 111, 132, 138, 139, 164, 167, 177, 178, 191, 214, 221, 222, 244, 318, 377, 416, 419, 481, 496, 531], "ζ = 1/2": [66, 71, 86, 97, 102, 137, 139, 146, 171, 171, 174, 190, 191, 198, 209, 223, 244, 315, 394, 409, 426, 460, 511, 518]}, "(ζ, ζ, 0)": {"ζ = 0": [0, 0, 0, 97, 103, 130, 130, 149, 149, 161, 161, 184, 184, 202, 242, 249, 249, 330, 330, 420, 427, 455, 552, 552], "ζ = 1/8*": [25, 39, 66, 96, 100, 126, 133, 145, 153, 158, 168, 181, 187, 208, 242, 242, 246, 330, 337, 413, 427, 468, 534, 547], "ζ = 1/4*": [47, 75, 93, 94, 119, 123, 137, 138, 151, 161, 175, 185, 193, 220, 222, 242, 245, 331, 359, 408, 421, 483, 509, 540], "ζ = 3/8*": [67, 85, 89, 102, 113, 130, 140, 145, 159, 166, 169, 180, 196, 230, 232, 241, 247, 333, 380, 403, 408, 462, 535, 541], "ζ = 1/2": [80, 80, 82, 111, 113, 126, 142, 142, 167, 167, 169, 171, 197, 237, 242, 242, 248, 338, 388, 388, 395, 472, 544, 544]}, "(0, 0, ζ)": {"ζ = 0": [0, 0, 0, 97, 103, 130, 130, 149, 149, 161, 161, 184, 184, 202, 242, 249, 249, 330, 330, 420, 427, 455, 552, 552], "ζ = 1/8*": [30, 30, 57, 107, 118, 130, 130, 155, 158, 158, 172, 195, 195, 197, 248, 248, 258, 332, 332, 416, 419, 452, 551, 551], "ζ = 1/4*": [59, 59, 70, 129, 129, 139, 148, 149, 149, 167, 185, 217, 219, 219, 245, 245, 302, 335, 335, 389, 416, 445, 550, 550], "ζ = 3/8*": [69, 85, 85, 124, 124, 139, 139, 151, 171, 174, 189, 240, 240, 242, 242, 255, 340, 340, 343, 360, 413, 438, 549, 549], "ζ = 1/2": [68, 105, 105, 110, 110, 137, 137, 151, 165, 183, 199, 240, 240, 249, 249, 269, 341, 341, 347, 359, 412, 436, 548, 548]}}, "density_of_states": {"bin_width_cm-1": 40, "percent_of_modes": [0, 5, 11, 18, 11, 13, 9, 3, 8, 4, 5, 4, 3, 6]}, "mean_frequency_cm-1": 245, "mean_frequency_by_element_cm-1": {"Ag": 141, "Sr": 137, "Cu": 235, "O": 329}, "debye_temperature_of_the_mean_frequency_K": 471, "widest_gap_cm-1": 0, "zero_point_energy_meV_per_atom": 45.6, "vibrational_free_energy_meV_per_atom": {"50 K": 45, "100 K": 43, "200 K": 29, "298 K": 7, "600 K": -104, "1000 K": -308}, "vibrational_entropy_J_per_K_mol_atoms": {"50 K": 2.0, "100 K": 7.5, "200 K": 18.2, "298 K": 26.4, "600 K": 42.6, "1000 K": 55.0}, "isochoric_heat_capacity_J_per_K_mol_atoms": {"50 K": 4.6, "100 K": 11.7, "200 K": 19.0, "298 K": 21.7, "600 K": 24.0, "1000 K": 24.6}, "isochoric_specific_heat_at_298_K_J_per_g_K": 0.424, "mean_on_site_force_constant_N_per_m": {"Ag": 169, "Sr": 104, "Cu": 264, "O": 115}, "rms_displacement_along_one_axis_at_298_K_Å": {"Ag": 0.086, "Sr": 0.079, "Cu": 0.07, "O": 0.092}, "rms_displacement_along_one_axis_at_0_K_Å": {"Ag": 0.038, "Sr": 0.039, "Cu": 0.038, "O": 0.062}, "rms_displacement_by_axis_at_298_K_Å": {"Ag": {"c": 0.12, "perpendicular to c": 0.063}, "Sr": {"c": 0.076, "perpendicular to c": 0.08}, "Cu": {"c": 0.084, "perpendicular to c": 0.062}, "O": {"c": 0.108, "perpendicular to c": 0.082}}}, "structure": {"cell": {"a": 5.743, "c": 3.392}, "sites": [["Ag", "1a", 0, 0, 0], ["Sr", "2e", 0, 0.5, 0.5], ["Cu", "1c", 0.5, 0.5, 0], ["O", "4j", 0.2666, 0.2666, 0]], "relaxed_in": "r²SCAN", "starting_structure": "a calculated one, made by putting other elements into a structure from the Materials Project or the Crystallography Open Database and relaxing it with the learned potential PET-OMat"}, "ground_state": {"method": "r²SCAN", "program": "dft", "energy_above_hull_meV_per_atom": 11, "magnetic_order": "none"}, "notes_on_the_results": {"notes": ["The zone's boundary is listed only where a wave doubles the cell. The softest mode there has 86% of its kinetic energy on Ag and 14% on Sr, and moves the atoms mostly along c. Ag moves furthest.", "The spectrum has no gap wider than 6 cm⁻¹.", "It's calculated as a metal, without LO–TO splitting, so if the real crystal has a gap, the top of each band of modes may be too low.", "The remaining notes are on the crystal's structure and ground state.", "The crystal's relaxation began in space group C2/m with 8 atoms in the primitive cell, and ended within 0.03 Å of the higher symmetry of space group P4/mmm.", "By the formula's charges, there are holes on its Cu, its Ag or its anions, which r²SCAN may spread too far. So the real crystal may have moments or a gap, as most other salts with such holes do in our calculations."]}, "run_times": {"this_property": ["r²SCAN single point (8 atoms, 720 k-points): 16 s on 4 vCPUs (AMD EPYC).", "r²SCAN single point, 24 runs: from 16 s (8 atoms, 720 k-points) to 58 s (16 atoms, 360 k-points) on 16 vCPUs (AMD EPYC), summing to 12 min.", "phonopy, phonon spectrum and thermal properties from given force constants (8 atoms): 2 s on 4 vCPUs (AMD EPYC).", "phonopy, phonon density of states from given force constants (8 atoms): 3 s on 4 vCPUs (AMD EPYC).", "phonopy, phonon dispersion from given force constants (8 atoms): 2 s on 4 vCPUs (AMD EPYC).", "Together these used 3.4 vCPU-hours."]}}